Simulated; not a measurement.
{"formula": "EuAl2Ge2", "space_group": "P-3m1", "property": "surface energy and work function", "of": {"face": "(0 0 0 1)", "termination": "Al, with Ge at 0.75 Å beneath it as cut"}, "method": {"name": "r²SCAN on a slab", "program": "dft", "known_error": "In our r²SCAN tests on four faces of Fe and Ni, work functions were 0.25 to 1.0 eV too low, and Fe's mean surface energy matched measurement; other magnets' are untested."}, "notes": ["The slab was started in the crystal's magnetic order, and no other was tried at the face.", "The surface stress is rough: in our test on one face of a metal, it went from 0.8 to 1.9 N/m with the mesh and the thickness.", "The moments are sizes, for each element's outermost atoms, however deep those lie. Each is within a sphere whose radius is about 0.4 of its atom's shortest bond, so a change in that bond at the face changes the value by that alone.", "The cut breaks 13.0 Al–Ge (2.61 Å) bonds per nm², besides 19.5 Al–Al (3.06 Å) contacts, for the two new faces together.", "The slab is bare and stoichiometric. A learned potential (PET-OMat) chose its cut and starting positions, from which r²SCAN relaxed it. A reconstruction may have been missed, and no other thickness was tried.", "The remaining notes are on the crystal's structure and ground state.", "r²SCAN puts Eu's filled 4f levels too high, which narrows the gap of a compound of divalent Eu or closes it, and its volume can be 5% too small.", "r²SCAN can choose the wrong magnetic order in a metal."], "caution": "The crystal's structure or ground state is in some doubt; see the notes after the results.", "structure": {"cell": {"a": 4.217, "c": 7.186}, "sites": [["Eu", "1a", 0, 0, 0], ["Al", "2d", "1/3", "2/3", 0.3709], ["Ge", "2d", "1/3", "2/3", 0.7339]], "relaxed_in": "r²SCAN", "starting_structure": "a measured one from the Crystallography Open Database", "slab": {"atoms": 10, "thickness_A": 14.4, "surface_cell": {"a": 4.22, "b": 4.22, "gamma": 120.0}}}, "values": {"surface_energy_J_per_m2": 0.9, "work_function_eV": 4.29, "tensile_surface_stress_averaged_over_directions_N_per_m": 0.4, "outer_atoms_move_out_from_slab_middle_A": {"Al": -0.18}, "moment_within_spheres_of_topmost_atoms_μB": {"Eu": 6.79}, "their_moment_within_spheres_in_the_crystal_μB": {"Eu": 6.79}}, "ground_state": {"method": "r²SCAN", "program": "dft", "energy_above_hull_meV_per_atom": 0, "magnetic_order": "ferromagnetic", "kind_of_order_is_decided_in_this_method": false}, "notes_on_the_results": {"notes": ["Another cut of this face gives 1.07 J/m².", "The remaining notes are on the crystal's structure and ground state.", "The magnetic order is undecided, since the lowest states are too close to rank with confidence."]}, "run_times": {"this_property": ["The learned potential PET-OMat, first guess at the structure, which DFT may not use (5 atoms): 10 s on 4 vCPUs (AMD EPYC).", "The learned potential PET-OMat, screening and relaxations of candidate slabs, 3 runs (at most 96 atoms): from 18 s (1 face) to 3.2 min (12 faces) on 16 vCPUs, summing to 4.3 min.", "r²SCAN relaxation in a fixed cell, 5 runs (spin-polarised, cell with vacuum, 5 steps): from 15 s (10 atoms, 81 k-points) to 2.4 min (30 atoms, 30 k-points) on 16 vCPUs (AMD EPYC), summing to 5.7 min.", "r²SCAN single point, 10 runs (spin-polarised): from 9 s (5 atoms, 1,690 k-points) to 85 s (30 atoms, 56 k-points, cell with vacuum) on 16 vCPUs (AMD EPYC), summing to 7.4 min.", "Together these used 4.6 vCPU-hours.", "These runs were for 5 cuts of its faces together."]}}